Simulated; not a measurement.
{"formula": "C3H4KN7O", "space_group": "P2_1", "property": "relaxed structure and formation energy", "method": {"name": "r²SCAN+rVV10", "program": "dft", "known_error": "On molecular and organic crystals with hydrogen in our tests, none with a Hubbard U, it put 14 formation energies 0.1 eV per atom below their measured enthalpies, and made volumes 5% too small, on average. Its competing phases and elements may have used one too. Put on one zero, their energies agreed within 0.13 meV per atom in nine of ten, but about one magnetic run in fifty ended in another state."}, "notes": ["The hull is built from a list of measured and predicted phases of these elements, in the same method. Most of those were relaxed by a learned potential and then loosely by DFT, which in a few left the potential's cell as it was.", "The formation energy leaves out zero-point energy, which matters with so much hydrogen, and in our tests those of compounds rich in N–H bonds lay 0.06 to 0.19 eV per atom below their measured enthalpies.", "An organic compound can lie far above the hull and still keep, since its bonds change only over high barriers.", "The groups are judged by their atoms' distances, and leave out bonds to metals.", "A label such as C1 counts that element's sites, in the structure's order.", "The formation energy is relative to bcc K, graphite, O₂ molecules, N₂ molecules and H₂ molecules.", "Our list of phases has no other structure of this formula, so none was compared.", "The gap in r²SCAN+rVV10 is typically 20 to 30% too narrow, by our tests."], "values": {"formation_energy_eV_per_atom": -0.258, "energy_above_hull_meV_per_atom": 187, "cohesive_energy_eV_per_atom": 4.62, "band_gap_eV": 4.34, "gap_is_direct": false, "least_direct_gap_eV": 4.41, "density_g_per_cm3": 1.9, "volume_Å3_per_atom": 10.56, "magnetic_order": "none", "covalent_groups_of_non_metals_per_formula_unit": {"C3H2N7": 1, "H2O": 1}, "dimensions_of_bonding": 2, "is_polar": true, "nearest_neighbours_Å": {"O–H": 0.98, "N–H": 1.05, "C–H": 1.08, "N–N": 1.31, "C–N": 1.33, "K–O": 2.67}, "neighbours": {"K": "2 O at 2.67 and 2.81 Å and 6 N at 2.86 to 3.21 Å [1 more N at 3.60 Å]", "C1 and C3": "2 N at 1.33 to 1.36 Å and 1 C at 1.45 Å", "C2": "1 H at 1.08 Å and 2 N at 1.33 Å (N–C–N 110°)", "O": "2 H at 0.98 Å (108° apart) and 2 K at 2.67 and 2.81 Å (K–O–K 82°)", "N1 and N2": "2 N at 1.31 to 1.33 Å (110° apart)", "N3 and N4": "1 N at 1.33 Å, 1 C at 1.34 Å (N–N–C 104 to 105°) and 1 K at 2.88 to 3.21 Å", "N5": "1 H at 1.05 Å, 1 C at 1.33 Å and 1 N at 1.35 Å (C–N–N 110°)", "N6": "2 C at 1.33 and 1.36 Å (103° apart) and 2 K at 2.86 and 2.97 Å", "N7": "1 C at 1.33 Å, 1 N at 1.35 Å (C–N–N 103°) and 2 K at 2.88 and 3.02 Å", "H1": "1 N at 1.05 Å, facing 1 N at 1.72 Å (N–H···N 176°)", "H2": "1 C at 1.08 Å", "H3 and H4": "1 O at 0.98 Å, facing 1 N at 1.89 to 1.90 Å (O–H···N 164 to 167°)"}, "shortest_distances_of_other_pairs_Å": {"K–C": 3.52, "K–K": 3.61}, "lowest_mixture_of_other_formulas": [{"formula": "C3H6N6", "space_group": "P2_1/c", "share_of_atoms": 0.625, "formation_energy_eV_per_atom": -0.23}, {"formula": "KCON", "space_group": "R-3c", "share_of_atoms": 0.25, "formation_energy_eV_per_atom": -1.178, "structure_is_from": "our own calculations"}, {"formula": "N2", "space_group": "P4_2/mnm", "share_of_atoms": 0.125, "formation_energy_eV_per_atom": -0.047, "structure_is_from": "the Materials Project"}], "energy_above_that_mixture_meV_per_atom": 187}, "measured": ["The calculation began from the structure of COD 7240656 (doi:10.1039/D0CE00791A).", "Measured: volume 11.08 Å³/atom (153 K, diffraction)."], "structure": {"cell": {"a": 3.61, "b": 12.369, "c": 7.589, "beta": 94.21}, "sites": [["K", "2a", 0.0134, 0, 0.165], ["C", "2a", 0.2068, 0.7942, 0.8429], ["C", "2a", 0.3597, 0.142, 0.8106], ["C", "2a", 0.3934, 0.7506, 0.0027], ["O", "2a", 0.4762, 0.5459, 0.5735], ["N", "2a", 0.038, 0.3092, 0.4167], ["N", "2a", 0.0788, 0.4017, 0.3354], ["N", "2a", 0.0725, 0.895, 0.8292], ["N", "2a", 0.1398, 0.739, 0.6923], ["N", "2a", 0.3669, 0.2399, 0.738], ["N", "2a", 0.4906, 0.6449, 0.024], ["N", "2a", 0.4778, 0.8116, 0.1445], ["H", "2a", 0.2544, 0.2661, 0.6133], ["H", "2a", 0.2491, 0.0714, 0.7418], ["H", "2a", 0.3308, 0.5062, 0.4805], ["H", "2a", 0.3495, 0.6145, 0.5917]], "relaxed_in": "r²SCAN+rVV10", "before_relaxation": {"source": "a measured one from the Crystallography Open Database", "space_group": "P2_1", "cell": {"a": 3.717, "b": 12.459, "c": 7.693, "beta": 95.51}, "sites": [["K", "2a", 0.0229, 0, 0.1582], ["C", "2a", 0.2094, 0.7934, 0.8437], ["C", "2a", 0.3648, 0.1429, 0.8083], ["C", "2a", 0.3967, 0.75, 0.0048], ["O", "2a", 0.459, 0.5422, 0.5849], ["N", "2a", 0.0391, 0.307, 0.4134], ["N", "2a", 0.0719, 0.3999, 0.3361], ["N", "2a", 0.0801, 0.8939, 0.8299], ["N", "2a", 0.1379, 0.7373, 0.6968], ["N", "2a", 0.3615, 0.2402, 0.7394], ["N", "2a", 0.484, 0.6447, 0.0264], ["N", "2a", 0.4873, 0.8122, 0.1426], ["H", "2a", 0.255, 0.2636, 0.652], ["H", "2a", 0.2727, 0.0804, 0.7489], ["H", "2a", 0.4444, 0.4902, 0.4871], ["H", "2a", 0.4554, 0.6172, 0.5424]]}}, "notes_on_the_results": {"notes": ["DFT reaches this structure both by itself and after a learned potential has taken the relaxation's first steps. No distortion of lower symmetry was looked for, except any that an order of spins or orbitals brings, so the crystal may be unstable against one.", "The strongest bonds, judged by their lengths, form layers, and the shortest contact between those is N–H at 1.72 Å. Between atoms other than H it is N–N at 2.77 Å.", "The relaxed crystal is itself among the listed phases, and the Materials Project or the COD lists a sample in its space group.", "No moments survive from a start with parallel spins.", "The band gap is indirect, from the zone-boundary point k = (0.5, 0, −0.5) to the zone-boundary point k = (0.5, 0, 0). The least direct gap lies at the zone-boundary point k = (0.5, 0, −0.5). Here k is in the reciprocal axes of the conventional cell."]}, "run_times": {"relaxation_and_ground_state": ["The learned potential PET-MAD, first guess at the structure, which DFT may not use (32 atoms): 22 s on 4 vCPUs (Intel Xeon).", "r²SCAN+rVV10 single point, 2 runs (32 atoms, spin-polarised): 14 s (24 k-points) and 17 s (36 k-points) on 16 vCPUs (AMD EPYC).", "r²SCAN+rVV10 relaxation, 4 runs (32 atoms): from 18 s (16 k-points, 10 steps) to 27 s (24 k-points, 13 steps) on 16 vCPUs (AMD EPYC), summing to 86 s.", "r²SCAN+rVV10 single point with band energies, 3 runs (32 atoms, 30 k-points): from 9 s (bands at 10 k-points) to 23 s (bands at 100 k-points) on 16 vCPUs (AMD EPYC), summing to 45 s.", "Together these used 45 vCPU-minutes."]}}